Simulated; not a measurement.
{"formula": "KCuPO4", "space_group": "Cmce", "property": "electric field gradients and quadrupole couplings", "method": {"name": "r²SCAN+U (U = 3 eV on Cu)", "program": "dft", "known_error": "In our tests on 74 crystals, none a known magnet or with a U, 83 quadrupole couplings lay typically 10% from the measured ones, but small ones can be far off, and in four salts with nearly degenerate d orbitals Fe's Mössbauer splittings were mostly 1.6 to 3 times too large."}, "notes": ["The gradients are for atoms at rest. Vzz is the tensor's principal value of largest size. A coupling is the size of eQVzz/h, for the isotope's tabulated quadrupole moment Q (Stone, IAEA, INDC(NDS)-0833, 2021). A site's number counts its element's sites in the structure's order.", "The gradients are those of the magnetic state, whose order, uneven filling of the orbitals or slight distortion can give a site a gradient or an asymmetry that the structure's symmetry forbids. Where it makes a site's atoms differ, the largest is given. An NQR line leaves out the hyperfine field of that order, which would split it.", "The remaining notes are on the crystal's structure and ground state.", "In our tests on ten oxides and oxychlorides of divalent Cu, the gap in r²SCAN with a U missed measured ones by 0.4 eV on average, and was from 1.0 too narrow to 0.4 too wide.", "r²SCAN+U can choose the wrong magnetic order, or give one to a crystal that really has none."], "caution": "The crystal's structure or ground state is in some doubt; see the notes after the results.", "values": {"sites": {"K": {"Vzz_1e21_V_per_m2": -1.39, "asymmetry": 0.11, "isotope": "39K", "quadrupole_coupling_size_MHz": 2.02, "highest_NQR_line_MHz": 1.01}, "Cu": {"Vzz_1e21_V_per_m2": -8.31, "asymmetry": 0.39, "Vzz_axis": "at 90° to its shortest bond (to O)", "isotope": "63Cu", "quadrupole_coupling_size_MHz": 44.2, "highest_NQR_line_MHz": 22.7}, "P": {"Vzz_1e21_V_per_m2": -3.9, "asymmetry": 0.64}, "O1": {"Vzz_1e21_V_per_m2": 7.57, "asymmetry": 0.05, "isotope": "17O", "quadrupole_coupling_size_MHz": 4.69, "highest_NQR_line_MHz": 1.41}, "O2": {"Vzz_1e21_V_per_m2": -10.6, "asymmetry": 0.55, "isotope": "17O", "quadrupole_coupling_size_MHz": 6.54, "highest_NQR_line_MHz": 1.86}, "O3": {"Vzz_1e21_V_per_m2": 9.12, "asymmetry": 0.2, "isotope": "17O", "quadrupole_coupling_size_MHz": 5.64, "highest_NQR_line_MHz": 1.68}}}, "structure": {"cell": {"a": 7.037, "b": 6.509, "c": 17.829}, "sites": [["K", "8f", 0, 0.0159, 0.1715], ["Cu", "8c", 0.25, 0.25, 0], ["P", "8f", 0, 0.0182, 0.3941], ["O", "8f", 0, 0.0994, 0.3156], ["O", "8f", 0, 0.1988, 0.4545], ["O", "16g", 0.1815, 0.11, 0.5905]], "relaxed_in": "r²SCAN+U (U = 3 eV on Cu)", "starting_structure": "a calculated one from the Materials Cloud three-dimensional crystals database, as copied in the data set Massive Atomic Diversity"}, "ground_state": {"method": "r²SCAN+U", "program": "dft", "energy_above_hull_meV_per_atom": 0, "magnetic_order": "antiferromagnetic"}, "notes_on_the_results": {"notes": ["By Löwdin's projections, Cu's d orbitals hold 9.28 electrons, and dxy + dx²−y² − (dxz + dyz)/2 − dz² is −0.63, with z along the axis of Vzz. These counts move charge from anions to cations, so they compare only between sites with like neighbours, and to about 0.03 electron. A positive imbalance makes Vzz more positive, but uneven p orbitals, which aren't counted, often outweigh it.", "The remaining notes are on the crystal's structure and ground state.", "The electrons with a U may settle in several states, and this is the lowest that a search found in this cell."]}, "run_times": {"this_property": ["r²SCAN+U single point with electric field gradients (28 atoms, 120 k-points, spin-polarised): 94 s on 16 vCPUs (Intel Xeon).", "r²SCAN+U single point (28 atoms, 120 k-points, spin-polarised): 76 s on 16 vCPUs (AMD EPYC).", "Together these used 45 vCPU-minutes."]}}